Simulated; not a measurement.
{"formula": "Cu2ZnSnSe2S2", "space_group": "Fmm2", "property": "dielectric response", "method": {"name": "r²SCAN perturbation theory, at 0 K", "program": "dft", "known_error": "In our tests against measurements, in r²SCAN, electronic permittivities were typically 5% off (81 crystals)."}, "notes": ["The remaining notes are on the crystal's structure and ground state.", "The ground state's two gaps alone don't show whether spin–orbit coupling has inverted the bands.", "r²SCAN puts Cu's and Ag's filled d levels too high, so such a compound's gap is typically 0.6 to 1.1 eV too narrow, and can close."], "caution": "Some of these results are doubtful; see the notes after them.", "structure": {"cell": {"a": 7.794, "b": 7.877, "c": 11.151}, "sites": [["Cu", "8b", 0.25, 0.25, 0], ["Zn", "4a", 0, 0, 0.2283], ["Sn", "4a", 0, 0, 0.7349], ["Se", "8c", 0, 0.2388, 0.3705], ["S", "8d", 0.2447, 0, 0.1036]], "relaxed_in": "r²SCAN", "starting_structure": "a calculated one from the Materials Project"}, "values": {"static_permittivity": null, "electronic_permittivity": null, "ionic_permittivity": null, "refractive_index": null, "principal_refractive_indices": null, "birefringence": null, "reflectance_below_the_gap": null, "electronic_polarisability_Å3_per_formula_unit": null, "static_permittivity_tensor": null, "electronic_permittivity_tensor": null, "born_charges_e": null, "infrared_active_frequencies_cm-1": null, "permittivity_that_each_adds": null, "other_optical_frequencies_cm-1": null, "highest_polar_longitudinal_frequency_cm-1": null}, "ground_state": {"method": "r²SCAN", "program": "dft", "energy_above_hull_meV_per_atom": 21, "magnetic_order": "none"}, "notes_on_the_results": {"notes": ["The k-mesh may be coarse for the vibrations. It wasn't refined further, since a small error in their forces would change the static permittivity by under 4%.", "The numbers that follow are only as calculated, and are too unsure to count as results. In r²SCAN the least direct gap is only 0.14 eV, which is too small for us to rely on the response to a field.", "Electronic permittivity ε∞, with the ions held: 11.56 along a, 11.53 along b and 11.73 along c, with a mean of 11.61. Well below the gap and above the vibrations, the mean gives a refractive index of 3.407, and the birefringence is 0.030. The least direct gap is only 0.14 eV in r²SCAN, whose gaps are usually too narrow, so the electronic permittivity and the figures that follow from it may be too large. In our tests r²SCAN's ε∞ was 7% above measurement in GaAs, but 29% in Cu₂O, whose band edge has d states.", "Born charges in e, as means over directions: Cu +0.95, Zn +2.16 (principal values +1.79, +2.32 and +2.39), Sn +3.05, Se −1.59 (principal values −2.35, −1.48 and −0.95), S −1.96 (principal values −2.92, −1.75 and −1.21). For a shift and a field along c they are +0.84, +1.79, +3.02, −1.48 and −1.76.", "Static permittivity, with the ions free and the cell held: 15.1 along a, 14.5 along b and 13.5 along c, with a mean of 14.4. Of the 2.76 that the ions add to the mean permittivity, 0.59 comes from the vibration at 272 cm⁻¹ (kinetic energy 80% S and 14% Zn), 0.53 from that at 193 cm⁻¹ (57% Se and 37% Zn) and 0.35 from that at 169 cm⁻¹ (51% Se and 45% Cu). The polar vibrations' mean frequency, weighted by what each adds and taken over inverse squares, is 216 cm⁻¹. That leaves out those under 102 cm⁻¹, which together add only 0.09.", "Optical vibrations at Γ, without the longitudinal shift, run from 63 to 316 cm⁻¹, and number 21. The lowest optical vibration's kinetic energy is 32% Cu, 26% Sn, 19% Zn and 16% Se, and the highest one's 87% S and 11% Sn. With the field that a long polar wave brings, the highest frequency in any direction is 323 cm⁻¹, and that vibration's kinetic energy is 81% S and 17% Sn.", "Spin–orbit coupling may invert the bands, and these values, which leave it out, could then be far off."]}, "run_times": {"this_property": ["r²SCAN DFPT Γ-point phonons, permittivity and Born charges with their ground state (8 atoms, 245 k-points, 10×10×10 k-mesh for the density and further k-points of its own for the field's response): 92 s on 16 vCPUs (AMD EPYC)."]}}